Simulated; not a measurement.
{"formula": "Sr5Co2N4", "space_group": "P4/ncc", "property": "lattice thermal conductivity", "of": {"temperature_K": 300}, "method": {"name": "the phonons' Boltzmann equation with three-phonon, four-phonon and isotope scattering but none by spins, and wave-like tunnelling between branches, on forces from r²SCAN", "program": "The DFT code, phono3py 4.13 and FourPhonon 1.3, with our own scripts for the force constants", "known_error": "In our test of r²SCAN near 300 K on 44 crystals that are bonded in three dimensions, it lay typically 13% above single crystals' measured values and 50% above polycrystals', and one in ten was off by a factor of 2. None of those was a metal or a magnet, or held hydrogen."}, "notes": ["The conductivity is a mean over directions, for the perfect lattice as it is at 0 K, whether or not that survives to this temperature.", "The force constants were fitted to the forces in 32 randomly displaced supercells, with Born charges found by perturbation theory with PBEsol+U, on the crystal as relaxed in that, with a U of 3.32 eV on Co.", "The forces are those of the antiferromagnetic state that was calculated, at 0 K. Heat that the spins carry is left out, and so is their scattering of phonons. That scattering would lower the lattice's part, above all where the spins are disordered. In our test at 300 K, MnF₂, MnO and MnTe, and NiO and Fe₂O₃ with a U, came out at 0.7 to 1.4 times their measured conductivities, but Cr₂O₃ at 3.4 times.", "The strongest bonds set the cubic forces' share, which says little of a loosely held atom.", "The carriers' medians are weighted by the heat that each mode carries, and that of the free path needn't be the product of the other two. These medians follow whichever modes still carry the heat, so more scattering can raise them.", "Branches are counted from the lowest at each wavevector.", "The phonons' mesh has 125 wavevectors, and a listed mode's share of the heat is that of all its equivalent wavevectors together. The modes nearest Γ also stand for the longer waves that the mesh misses, so their shares, and those of the lowest frequencies, depend on the mesh.", "Tunnelling between branches is in the conductivity, and is left out of the shares of the heat and of the medians.", "An element's sites are numbered in the order in which the structure lists them.", "The heat capacity and the diffusivity too are the vibrations' alone.", "Wavevectors q are in the reciprocal axes of the conventional cell.", "The remaining notes are on the crystal's structure and ground state.", "r²SCAN can choose the wrong magnetic order, or give one to a crystal that really has none."], "caution": "The crystal's structure or ground state is in some doubt; see the notes after the results.", "values": {"conductivity_W_per_m_K": 2.3, "conductivity_by_axis_W_per_m_K": {"a": 2.1, "b": 2.1, "c": 2.6}, "isotopically_pure_conductivity_W_per_m_K": 2.3, "conductivity_in_100_nm_grains_W_per_m_K": 1.6, "conductivity_by_axis_within_one_100_nm_grain_W_per_m_K": {"a": 1.5, "b": 1.5, "c": 1.8}, "frequency_below_which_heat_is_carried_in_100_nm_grains_cm-1": {"50%": 49, "90%": 129}, "percent_of_heat_by_the_lowest_three_branches_in_100_nm_grains": 58, "lattice_thermal_diffusivity_mm2_per_s": 1.3, "isochoric_heat_capacity_MJ_per_m3_K": 1.72, "heat_carriers": {"median_free_path_nm": 30, "median_speed_km_per_s": 2.4, "median_lifetime_ps": 9.8, "percent_of_heat_capacity_that_carries_half_the_heat": 0.61}, "frequency_below_which_heat_is_carried_cm-1": {"50%": 41, "90%": 90}, "percent_of_heat_by_frequency_cm-1": {"0 to 20": 16, "20 to 40": 31, "40 to 60": 29, "60 to 80": 12, "80 to 100": 3, "100 to 120": 2, "120 to 140": 2, "140 to 160": 2, "over 160": 4}, "percent_of_heat_by_branch": {"1": 25, "2": 27, "3": 17, "4": 6, "5": 7, "6": 2, "7 to 132": 17}, "modes_that_carry_the_most_heat": [{"branch": 1, "at": "q = (1/5, 0, 0)", "equivalent_wavevectors": 4, "frequency_cm-1": 19, "speed_km_per_s": 2.5, "lifetime_ps": 92, "percent_of_heat": 8.7}, {"branch": 2, "at": "q = (1/5, 1/5, 0)", "equivalent_wavevectors": 4, "frequency_cm-1": 27, "speed_km_per_s": 2.4, "lifetime_ps": 58, "percent_of_heat": 4.3}, {"branch": 1, "at": "q = (1/5, 0, 1/5)", "equivalent_wavevectors": 8, "frequency_cm-1": 24, "speed_km_per_s": 2.6, "lifetime_ps": 24, "percent_of_heat": 3.9}, {"branch": 1, "at": "q = (0, 0, 1/5)", "equivalent_wavevectors": 2, "frequency_cm-1": 14, "speed_km_per_s": 2.5, "lifetime_ps": 130, "percent_of_heat": 3.8}, {"branch": 2, "at": "q = (0, 0, 1/5)", "equivalent_wavevectors": 2, "frequency_cm-1": 14, "speed_km_per_s": 2.5, "lifetime_ps": 130, "percent_of_heat": 3.8}, {"branch": 3, "at": "q = (0, 0, 1/5)", "equivalent_wavevectors": 2, "frequency_cm-1": 27, "speed_km_per_s": 4.9, "lifetime_ps": 32, "percent_of_heat": 3.6}, {"branch": 3, "at": "q = (1/5, 0, 1/5)", "equivalent_wavevectors": 8, "frequency_cm-1": 43, "speed_km_per_s": 4.3, "lifetime_ps": 7.8, "percent_of_heat": 3.6}, {"branch": 2, "at": "q = (1/5, 0, 1/5)", "equivalent_wavevectors": 8, "frequency_cm-1": 24, "speed_km_per_s": 2.5, "lifetime_ps": 17, "percent_of_heat": 2.8}], "heat_capacity_weighted_anharmonic_linewidth_percent_of_frequency": 3.3, "cubic_forces_at_classical_thermal_displacements_percent_of_harmonic": 21, "four_phonon_percent_of_heat_carrying_phonons_scattering": 6, "tunnelling_percent_of_conductivity": 15}, "structure": {"origin_choice": 2, "cell": {"a": 8.659, "c": 12.354}, "sites": [["Sr", "4c", 0.25, 0.25, 0.1542], ["Sr", "16g", 0.0765, 0.6324, 0.0987], ["Co", "8f", 0.0908, 0.9092, 0.25], ["N", "16g", 0.0479, 0.6415, 0.8873]], "relaxed_in": "r²SCAN", "starting_structure": "a measured one from the Crystallography Open Database"}, "ground_state": {"method": "r²SCAN", "program": "dft", "energy_above_hull_meV_per_atom": 0, "magnetic_order": "antiferromagnetic"}, "notes_on_the_results": {"notes": ["The conductivity would be 6% higher without four-phonon scattering, and 1% higher in the relaxation-time approximation.", "Our own correction for the longest sound waves, which phono3py's mesh samples poorly, gives 14% of the conductivity.", "The grains' walls are taken to scatter every phonon. The conductivity in grains includes 0.34 W/(m K) of tunnelling, which was calculated again with the walls' scattering added to the modes' widths. The values by axis within one grain include tunnelling.", "Tunnelling isn't calculated again for the mean values without four-phonon scattering and with one isotope of each element, but is held at 0.34 W/(m K).", "By the fitted force constants, the lowest optical mode at Γ is 61 cm⁻¹, moving the atoms mostly perpendicular to c, with 89% of its kinetic energy on Sr (69% on Sr2 and 19% on Sr1) and 11% on N; and the lowest mode of the waves that double the cell, at Z, is 33 cm⁻¹, moving the atoms mostly perpendicular to c, with 74% of its kinetic energy on Sr (58% on Sr2 and 16% on Sr1) and 16% on Co. Under 40 cm⁻¹ the fit can be off by tens of cm⁻¹, and can hide a weak instability. A mode can be low because its atoms are heavy, so these shares needn't show which atom is held most loosely.", "A separate calculation of its harmonic spectrum, by frozen waves, found no imaginary mode at its own wavevectors.", "The remaining notes are on the crystal's structure and ground state.", "Without a U, the gap in r²SCAN of a compound with moments on an open d shell can be several times too narrow."]}, "run_times": {"this_property": ["Drawing of randomly displaced supercells: 4 s on 4 vCPUs (AMD EPYC).", "r²SCAN single point, 34 runs (spin-polarised): from 2.3 min (132 atoms, 4 k-points) to 9.8 min (220 atoms, 2 k-points) on 16 vCPUs (AMD EPYC), summing to 2.4 h.", "r²SCAN single point, 2 runs (220 atoms, 2×2×2 k-mesh, spin-polarised): 7.8 to 11 min each on 32 vCPUs (Intel Xeon).", "PBEsol+U single point, 2 runs (44 atoms, 18 k-points, spin-polarised): 78 to 95 s each on 4 vCPUs (AMD EPYC).", "PBEsol+U single point, 2 runs (44 atoms, spin-polarised): 65 s (75 k-points) and 70 s (64 k-points) on 16 vCPUs (AMD EPYC).", "PBEsol+U search for the lowest filling of the orbitals (44 atoms, 4 k-points, spin-polarised, light settings): 48 s on 4 vCPUs (AMD EPYC).", "PBEsol+U relaxation (44 atoms, 36 k-points, spin-polarised, 5 steps): 94 s on 16 vCPUs (AMD EPYC).", "PBEsol+U single point with band energies, 3 runs (44 atoms, 75 k-points, spin-polarised): from 78 s (bands at 6 k-points) to 2.8 min (bands at 43 k-points) on 16 vCPUs (AMD EPYC), summing to 5.5 min.", "PBEsol+U DFPT permittivity and Born charges with their ground state (44 atoms, 75 k-points, 144-point k-mesh for the field's response in a reduced basis, spin-polarised): 27 min on 32 vCPUs (Intel Xeon).", "phono3py and FourPhonon, phonon Boltzmann transport with three-phonon scattering and randomly sampled four-phonon processes, after a fit of force constants to given forces (44 atoms, 125 three-phonon q-points): 5.4 min on 16 vCPUs (Intel Xeon).", "Together these used 67 vCPU-hours."]}}